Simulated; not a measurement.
{"formula": "Yb3Pt2Ga9", "space_group": "Immm", "property": "optical response and colour of a metal", "method": {"name": "r²SCAN", "program": "dft", "known_error": "In our tests on 21 metals, its reflectance near 633 nm missed the measured one by 4 percentage points in the median, but by 19 to 28 in copper, TiN and AuAl₂, and in an earlier test by 38 in VN."}, "notes": ["The spectrum is that of independent particles, without local fields or spin–orbit coupling. The free electrons' damping isn't calculated, but taken as 0.1 eV. The transitions between bands are smeared by 0.1 eV, and their lifetimes, which would smooth peaks and dips, are left out.", "A reflectance is a flat surface's at normal incidence, and the colour is that of its mirror reflection in daylight. They and ε are means over polarisations. The film is free-standing and has that mean ε, and the sunlight is AM1.5G. The sphere is far smaller than the wavelength, and a value for a range is a mean over photon energy.", "Correlation, which makes the electrons of a narrow f band heavier, is left out, so the real plasma energies are probably lower. r²SCAN misplaces the f levels of Yb, so the transitions from or to them are unreliable.", "The lowest plasmon is taken as the first energy at which ε₁ rises through zero with an ε₂ under 2, or under 5 if that zero is sharp. The strongest peak of energy loss can lie far higher. Over 8 eV ε₁ often grazes zero, so the plasmon can be many eV wide, and another zero could have counted. Its energy hasn't been tested against measurement.", "The remaining notes are on the crystal's structure and ground state.", "r²SCAN binds trivalent Yb too weakly, by about 0.6 eV for each Yb atom beyond its usual error, and divalent YbCl₂ by 0.4, in our tests against measurement. It also puts Yb's filled 4f levels too high, which narrows the gap of a compound of divalent Yb or closes it."], "caution": "The crystal's structure or ground state is in some doubt; see the notes after the results.", "structure": {"cell": {"a": 4.21, "b": 9.651, "c": 12.334}, "sites": [["Yb", "2a", 0, 0, 0], ["Yb", "4i", 0, 0, 0.3023], ["Pt", "4h", 0, 0.1902, 0.5], ["Ga", "2d", 0.5, 0, 0.5], ["Ga", "8l", 0, 0.2812, 0.1365], ["Ga", "8l", 0, 0.3688, 0.3419]], "relaxed_in": "r²SCAN", "starting_structure": "a calculated one from the Materials Project"}, "values": {"unscreened_plasma_energy_of_free_electrons_eV": 2.84, "least_unscreened_plasma_energy_over_polarisations_eV": 2.5, "polarisation_of_plasmon_and_onset": "along a", "lowest_plasmon_eV": 14.7, "interband_onset_eV": null, "reflectance_percent": {"450 nm": 57, "550 nm": 59, "633 nm": 59, "650 nm": 59}, "permittivity_at_633_nm": {"ε1": 0.16, "ε2": 28}, "interband_ε2": {"0.5 eV": 65, "0.75 eV": 55, "1 eV": 35, "1.25 eV": 28, "1.5 eV": 37, "2 eV": 28, "3 eV": 16, "5 eV": 8.1}, "colour_CIELAB": {"L*": 81, "a*": -1, "b*": 2, "C*": 2}, "sunlight_absorbed_by_an_opaque_piece_percent": 40, "daylight_through_a_10_nm_film_percent": 17, "width_of_hyperbolic_range_eV": 0.0, "absorption_of_a_small_sphere_in_water_um2_per_um3": {"400 to 700 nm": 12, "700 to 1350 nm": 3.9}, "mean_interband_ε2_from_800_to_2500_nm": 42}, "ground_state": {"method": "r²SCAN", "program": "dft", "energy_above_hull_meV_per_atom": 27, "magnetic_order": "none"}, "notes_on_the_results": {"notes": ["The free electrons' plasma energy is 2.84 eV (3.3 along a, 2.6 along b and 2.5 along c). The plasmon is given for light polarised along a, where the crystal conducts best. That polarisation's ε₁ first rises through zero at 0.54 eV, but with an ε₂ of 72 that is too damped to count as a plasmon. The lowest zero that is sharp, or has little loss, is the plasmon at 14.70 eV.", "Up to 8 eV, the mean ε₂ of the transitions between bands has a local peak of 38 at 1.5 eV. For light polarised along a, the ε₂ of the transitions between bands is already over 1 at 0.3 eV, the lowest energy that is looked at, so no onset is given. A clear window, in which it stays under 1 just above the plasmon, is looked for only where the plasmon lies under 5 eV.", "At 633 nm, by axis, ε is 2.3 + 29i along a, −5.3 + 30i along b and 3.5 + 25i along c. Depending on the polarisation, it reflects 58% along a, 63% along b and 55% along c, a contrast of 8 points.", "The absorption of a small sphere of it in water has no strong, clear peak between 0.5 and 5 eV, but rises to 66 μm² per μm³ by 5 eV. The sphere's plasmon needs ε₁ near −3.5 and a small ε₂.", "From 1.63 eV to 2.62 eV, ε₁ is negative for one polarisation and positive for another, and that is the widest of several such stretches. But to count as hyperbolic it has to be larger in size than ε₂ in both, and no such range is 0.05 eV wide. Within that stretch it comes nearest at 2.04 eV, where ε is 0.32 + 29i along a, −5.1 + 29i along b and 4.2 + 25i along c.", "The remaining notes are on the crystal's structure and ground state.", "Spin–orbit coupling takes the ground state's density of states at the Fermi level from 0.50 to 1.31 per eV per atom. So large a change may come from a sharp peak, and is then unreliable."]}, "run_times": {"this_property": ["r²SCAN single point with independent-particle optics (14 atoms, 288 k-points, 99 empty bands, k·p interpolation between the k-points): 65 min on 4 vCPUs (AMD EPYC)."]}}